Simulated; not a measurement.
{"formula": "C20H22Ag2F12O4S4", "space_group": "P-1", "property": "effective masses", "method": {"name": "r²SCAN+rVV10 without spin–orbit coupling or phonons, as the bare bands' conductivity masses, averaged over each edge's carriers at 300 K", "program": "The DFT code and BoltzTraP2 26.3.1"}, "notes": ["A carrier's mass is the harmonic mean over directions.", "The distance to the next band is the least at one k-point, among the states within 0.1 eV of the edge.", "A density-of-states mass gives the effective density of states at 300 K, and can lie under the conductivity mass where a band isn't parabolic.", "Values are capped at 50 mₑ. A heavier mass is only rough, and the interpolation's noise can make it far too light.", "Coordinates of k are in the reciprocal axes of the conventional cell.", "The remaining notes are on the crystal's structure and ground state.", "r²SCAN+rVV10 puts Cu's and Ag's filled d levels too high, so such a compound's gap is typically 0.6 to 1.1 eV too narrow, and can close."], "caution": "Some of these results are doubtful; see the notes after them.", "structure": {"cell": {"a": 7.795, "b": 8.694, "c": 10.805, "alpha": 103.02, "beta": 96.2, "gamma": 101.74}, "sites": [["Ag", "2i", 0.1793, 0.2054, 0.0467], ["H", "2i", 0.0279, 0.9889, 0.7348], ["H", "2i", 0.1337, 0.6612, 0.071], ["H", "2i", 0.1277, 0.5764, 0.9057], ["H", "2i", 0.1256, 0.7372, 0.734], ["H", "2i", 0.2055, 0.9746, 0.6479], ["H", "2i", 0.2553, 0.4242, 0.4892], ["H", "2i", 0.3463, 0.8451, 0.7993], ["H", "2i", 0.3991, 0.5605, 0.0334], ["H", "2i", 0.4318, 0.8008, 0.2181], ["H", "2i", 0.4566, 0.6888, 0.9313], ["H", "2i", 0.4837, 0.9319, 0.1166], ["C", "2i", 0.1158, 0.6176, 0.369], ["C", "2i", 0.1691, 0.9894, 0.7437], ["C", "2i", 0.2072, 0.4837, 0.3085], ["C", "2i", 0.197, 0.6762, 0.9878], ["C", "2i", 0.2073, 0.8505, 0.7971], ["C", "2i", 0.2669, 0.3926, 0.3884], ["C", "2i", 0.341, 0.2612, 0.3425], ["C", "2i", 0.3882, 0.1674, 0.4418], ["C", "2i", 0.3928, 0.6783, 0.0156], ["C", "2i", 0.4899, 0.8135, 0.1324], ["O", "2i", 0.211, 0.4688, 0.1915], ["O", "2i", 0.3672, 0.2037, 0.2313], ["S", "2i", 0.1525, 0.8638, 0.9583], ["S", "2i", 0.2786, 0.1953, 0.8374], ["F", "2i", 0.0628, 0.4376, 0.6615], ["F", "2i", 0.1544, 0.6679, 0.498], ["F", "2i", 0.1582, 0.7483, 0.3223], ["F", "2i", 0.2393, 0.0672, 0.4574], ["F", "2i", 0.4623, 0.2638, 0.5591], ["F", "2i", 0.5, 0.0758, 0.402]], "relaxed_in": "r²SCAN+rVV10", "starting_structure": "a measured one from the Crystallography Open Database"}, "values": {"electron_mass_mₑ": "over 50", "electron_masses_by_direction_mₑ": {"at 11° from [111]": "over 50", "at 18° from a": "over 50", "at 23° from b": "over 50"}, "electron_density_of_states_mass_mₑ": 20, "effective_density_of_conduction_states_at_300_K_per_cm3": 2.3e+21, "conduction_bottom_at": "near k = (0.24, −0.3, 0.22)", "distance_to_the_next_conduction_band_eV": 0.0, "hole_mass_mₑ": 18, "hole_masses_by_direction_mₑ": {"at 9° from the normal to the bc plane": 9.4, "at 20° from the normal to the ac plane": 24, "at 12° from c": "over 50"}, "hole_density_of_states_mass_mₑ": 11, "effective_density_of_valence_states_at_300_K_per_cm3": 9.5e+20, "valence_top_at": "zone-boundary point k = (0.5, 0, −0.5)", "distance_to_the_next_valence_band_eV": 0.0}, "ground_state": {"method": "r²SCAN+rVV10", "program": "dft", "energy_above_hull_meV_per_atom": 264, "magnetic_order": "none"}, "notes_on_the_results": {"notes": ["Electrons, whose edge lies at a point near k = (0.24, −0.3, 0.22): 55 mₑ at 11° from [111], 120 at 18° from a and 150 at 23° from b, with a harmonic mean of 90. Their density-of-states mass, with all bands and valleys, is 20.5 mₑ. At the edge's own wavevector, the next band lies 0.06 eV higher. Among the states within 0.1 eV of the edge, that vertical distance falls to zero.", "Holes, whose edge lies at the zone-boundary point k = (0.5, 0, −0.5): 9.45 mₑ at 9° from the normal to the bc plane, 23.6 at 20° from the normal to the ac plane and 61 at 12° from c, with a harmonic mean of 18.2. Their density-of-states mass, with all bands and valleys, is 11.3 mₑ. At the edge's own wavevector, the next band lies 0.04 eV lower. Among the states within 0.1 eV of the edge, that vertical distance falls to zero.", "A check of the slopes at some points suggests that the interpolation makes the electrons about 10% too heavy.", "A check of the slopes at some points suggests that the interpolation makes the holes about 11% too heavy.", "The remaining notes are on the crystal's structure and ground state.", "The crystal's relaxation moved far from the starting structure.", "Its volume ends 6% smaller than in the measured structure from which it began. The calculation leaves out thermal and zero-point expansion."], "on_the_method": {"known_error": "We have no test on bands as narrow as its electrons' and holes', whose masses depend strongly on the functional, and whose real carriers often hop as small polarons."}}, "run_times": {"this_property": ["r²SCAN+rVV10 single point with band energies, 5 runs (64 atoms, 18 k-points): from 12 s (bands at 2 k-points) to 78 s (bands at 320 k-points) on 16 vCPUs (AMD EPYC), summing to 3.5 min.", "BoltzTraP2, band interpolation and Boltzmann transport (64 atoms, 6 bands, 50 irreducible k-points): 2 s on 4 vCPUs (AMD EPYC).", "Together these used 56 vCPU-minutes."]}}